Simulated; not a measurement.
{"formula": "BaRuO3", "space_group": "R-3m", "property": "relaxed structure and ground state", "method": {"name": "BLYP", "program": "dft", "in_general": "The crystal is relaxed with density functional theory in a plane-wave PAW code, using BLYP, a GGA functional, with spin. DFT starts from a learned potential's guess (PET-MAD or PET-OMat) where that lies near the starting structure, and from the starting structure too where the guess goes far. A few collinear magnetic orders are tried wherever a moment survives, and the relaxation keeps the starting symmetry unless such an order lowers it. All this is at 0 K, for perfectly ordered crystals, without zero-point energy, spin–orbit coupling, a Hubbard U or long-range dispersion forces.", "caveats": ["The ground state's runs didn't search the filling of the open d or f shell, so a state of lower energy, perhaps with a gap, may have been missed."]}, "caution": "Some of these results are doubtful; see the notes after them.", "values": {"volume_Å3_per_atom": 14.77, "density_g_per_cm3": 6.44, "formation_energy_eV_per_atom": -1.904, "band_gap_eV": 0.0, "magnetic_order": "ferrimagnetic", "net_spin_moment_μB_per_formula_unit": 0.01, "largest_atomic_spin_moment_μB": 0.73}, "structure": {"cell": {"a": 5.888, "c": 22.14}, "sites": [["Ba", "3a", 0, 0, 0], ["Ba", "6c", 0, 0, 0.2199], ["Ru", "3b", 0, 0, 0.5], ["Ru", "6c", 0, 0, 0.3831], ["O", "9e", 0.5, 0, 0], ["O", "18h", 0.1539, 0.8461, 0.5589]], "relaxed_in": "BLYP", "starting_structure": "a calculated one from the Materials Project", "before_relaxation": {"space_group": "R-3m", "cell": {"a": 5.795, "c": 21.589}, "sites": [["Ba", "3a", 0, 0, 0], ["Ba", "6c", 0, 0, 0.2179], ["Ru", "3b", 0, 0, 0.5], ["Ru", "6c", 0, 0, 0.3831], ["O", "9e", 0.5, 0, 0], ["O", "18h", 0.156, 0.844, 0.5585]]}}, "notes_on_the_results": {"notes": ["Relaxed BaRuO₃: space group R-3m, 15 atoms in the primitive cell, 14.77 Å³ per atom, 6.44 g/cm³", "Neighbours: Ba1 has 12 O (6 at 2.94 and 6 at 3.01 Å) [BaO₁₂ cuboctahedron]. Ba2 has 12 O (6 at 2.95, 3 at 3.03 and 3 at 3.08 Å) [BaO₁₂ anticuboctahedron]. Ru1 has 6 O at 2.04 Å [RuO₆ octahedron, angles 84 to 96°]. Ru2 has 6 O at 2.03 Å [RuO₆ octahedron, angles 84 to 93°]. O1 has 2 Ru at 2.03 Å (180° apart) and 4 Ba (2 at 2.94 and 2 at 3.03 Å). O2 has 2 Ru at 2.03 and 2.04 Å (79° apart) and 4 Ba (2 at 2.95, 1 at 3.01 and 1 at 3.08 Å). The shortest Ru–Ru distance is 2.59 Å and Ba–Ru 3.57 Å.", "Formation energy: −1.904 eV per atom, from bcc Ba (space group Im-3m), hcp Ru (space group P6_3/mmc) and O₂ molecules.", "Magnetism: ferrimagnetic, with a net moment of 0.01 μB per formula unit (μ₀M = 0.002 T). Spins are opposed in all of the Ru2–Ru2 pairs at 4.05 Å and in all at 5.18 Å. The pairs that O bridges at over 140° are Ru–O–Ru at 4.05 Å (180°), all opposed. The moments within atomic spheres, whose radii are about 0.4 of each atom's shortest bond and so grow with it, are Ru1 −0.29; Ru2 0.73 and −0.41; O1 0.05; O2 0.03 and −0.08 μB.", "This is the lowest state found from 16 collinear starts. On the structure relaxed from parallel spins, rougher runs with fewer k-points give the states these energies in meV per magnetic atom, by the share of pairs that are opposed: this order (half of Ru1–Ru2 at 2.59 Å and all of Ru2–Ru2 at 4.04 Å), −4.8; all of Ru1–Ru2 at 2.59 Å and none of Ru2–Ru2 at 4.04 Å, 0; half of Ru1–Ru2 at 2.59 Å and 2/3 of Ru2–Ru2 at 4.04 Å, +1.4. With each relaxed and with the full k-points, this state lies 8.8 meV per magnetic atom below the state that parallel spins led to. Some spins of a parallel start turned over by themselves, so there is no relaxed parallel state to compare with. The list leaves out further states, from +2.5 up. The atoms that count as magnetic here are 2/3 of the Ru.", "This order shifts atoms by up to 0.02 Å, which is averaged out in the structure above.", "Band gap (BLYP): none, as the valence and conduction bands overlap, by at least 0.04 eV. The density of states at the Fermi level, averaged over about 0.1 eV, is 0.24 per eV per atom. Its spin polarisation is 19%, in favour of the spin of the positive moments."]}, "run_times": {"this_calculation": ["BLYP single point, 14 runs: from 6 s (15 atoms, 108 k-points, light settings) to 29 s (15 atoms, 108 k-points, spin-polarised, light settings) on 4 vCPUs (AMD EPYC), summing to 4.1 min.", "BLYP single point, 6 runs (spin-polarised): from 12 s to 20 s (both of those: 30 atoms, 54 k-points, light settings) on 16 vCPUs, summing to 1.7 min.", "BLYP relaxation, 2 runs (15 atoms, 196 k-points, spin-polarised): 18 s (6 steps) and 20 s (7 steps) on 16 vCPUs.", "BLYP single point (30 atoms, 64 k-points, spin-polarised, light settings): 1.7 min on 16 vCPUs (AMD EPYC).", "BLYP single point with band energies, 3 runs (15 atoms, 500 k-points, spin-polarised): from 20 s (bands at 34 k-points) to 46 s (bands at 396 k-points) on 16 vCPUs (AMD EPYC), summing to 94 s.", "Together these used 1.8 vCPU-hours."]}}